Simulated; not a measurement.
{"formula": "Sr8Bi5Sb", "space_group": "I-4", "property": "band gap", "method": {"name": "HSE06, without phonons or spin–orbit coupling", "program": "dft", "known_error": "In our tests HSE06 closed several narrow gaps, of up to 0.3 eV, and an optical one of 0.75 eV. A zero can also be false where the real crystal has a lower symmetry."}, "caution": "The crystal's structure or ground state is in some doubt; see the notes after the results.", "structure": {"cell": {"a": 10.072, "c": 10.086}, "sites": [["Sr", "8g", 0.0723, 0.1803, 0.3023], ["Sr", "8g", 0.0728, 0.3248, 0.9511], ["Bi", "2a", 0, 0, 0], ["Bi", "8g", 0.1238, 0.2504, 0.6268], ["Sb", "2c", 0, 0.5, 0.25]], "relaxed_in": "r²SCAN+rVV10", "starting_structure": "a calculated one from the Alexandria database"}, "values": {"band_gap_eV": 0.0, "band_gap_with_spin_orbit_eV": null}, "ground_state": {"method": "r²SCAN+rVV10", "program": "dft", "energy_above_hull_meV_per_atom": 23, "band_gap_eV": 0.0, "band_gap_with_spin_orbit_eV": 0.0, "magnetic_order": "none"}, "notes_on_the_results": {"notes": ["HSE06 with spin–orbit coupling wasn't run, since so plain a metal would have no gap with it either.", "The remaining notes are on the crystal's structure and ground state.", "The ground state's Fermi level lies about 0.6 eV below a gap of about 1.5 eV, with 2 holes between them for every 14 atoms.", "Spin–orbit coupling takes the ground state's density of states at the Fermi level from 0.79 to 0.37 per eV per atom. So large a change may come from a sharp peak, and is then unreliable."]}, "run_times": {"this_property": ["HSE06 single point with band energies (14 atoms, 3×3×3 k-mesh, bands at 6 k-points): 58 s on 16 vCPUs (AMD EPYC)."]}}